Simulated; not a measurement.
{"formula": "Li2TaNbO6", "space_group": "P4mm", "property": "Pockels effect", "method": {"name": "r²SCAN perturbation theory for χ⁽²⁾, the Raman tensors, the Born charges and the vibrations at Γ, in a clamped cell at 0 K and at low optical frequency", "program": "The DFT code, with our own scripts for combining those by Veithen, Gonze and Ghosez's formula", "known_error": "In our tests on ten bulk crystals with gaps over 1.5 eV in r²SCAN, a main entry was typically 16% from the measured one and 0.6 to 1.3 times it, but three or four times off against films of AlN and GaN, and other entries were rougher."}, "notes": ["r is in Voigt's notation, with x, y and z along a, b and c. Symmetry gives the entries that aren't listed, and all change sign in the inverted crystal.", "Each largest value is over all polarisations of the light and directions of the field. The field's sense, which isn't given, is the one that makes r positive, and its parts' signs follow that.", "A field E changes the refractive index n by −n³rE/2.", "The values leave out spin–orbit coupling.", "The remaining notes are on the crystal's structure and ground state.", "The gap in r²SCAN is typically 20 to 30% too narrow, by our tests."], "structure": {"cell": {"a": 5.526, "c": 4.07}, "sites": [["Li", "2c", 0.5, 0, 0], ["Ta", "1a", 0, 0, 0.2643], ["Nb", "1b", 0.5, 0.5, 0.2705], ["O", "1a", 0, 0, 0.7101], ["O", "1b", 0.5, 0.5, 0.7084], ["O", "4d", 0.25, 0.25, 0.1854]], "relaxed_in": "r²SCAN", "starting_structure": "a calculated one from the Alexandria database"}, "values": {"largest_r_pm_per_V": 19.7, "largest_n3r_pm_per_V": 163, "largest_n3r_over_the_permittivity_along_the_field_pm_per_V": 8.18, "of_the_largest_r": {"light_polarised": "at θ = 43° from z, at any φ", "field": "at θ = 63° from z and at the light's φ", "electrons_part_pm_per_V": 2.58, "ions_part_pm_per_V": 17.1, "clamped_permittivity_along_the_field": 34.1, "vibrations_that_give_most": [{"frequency_cm-1": 187, "part_pm_per_V": 9.29, "kinetic_energy": "73% on O and 25% on Ta"}, {"frequency_cm-1": 221, "part_pm_per_V": 2.81, "kinetic_energy": "79% on O and 14% on Li"}]}, "of_the_largest_n3r_over_the_permittivity": {"light_polarised": "at θ = 37° from z, at any φ", "field": "at θ = 14° from z and at the light's φ", "refractive_index": 2.012, "r_pm_per_V": 13.5, "electrons_part_pm_per_V": 2.39, "ions_part_pm_per_V": 11.1, "clamped_permittivity_along_the_field": 13.4, "vibrations_that_give_most": [{"frequency_cm-1": 352, "part_pm_per_V": 2.96, "kinetic_energy": "78% on O and 14% on Nb"}, {"frequency_cm-1": 755, "part_pm_per_V": 2.64, "kinetic_energy": "90% on O"}]}, "r_pm_per_V": {"r51": 17.5, "r33": 11.2, "r13": 6.58}, "electrons_parts_pm_per_V": {"r51": 1.9, "r33": 2.15, "r13": 1.72}, "ions_parts_pm_per_V": {"r51": 15.6, "r33": 9.08, "r13": 4.86}, "refractive_indices_for_light_polarised": {"across c": 2.077, "along c": 1.978}}, "ground_state": {"method": "r²SCAN", "program": "dft", "energy_above_hull_meV_per_atom": 91, "magnetic_order": "none"}, "notes_on_the_results": {"notes": ["The electrons' response keeps r²SCAN's own gap, which is about 2.6 eV on its k-mesh, though a mesh can miss the band edges. The cell is clamped, as above its acoustic resonances, so the part that a piezoelectric strain adds is left out.", "The product n³r is largest for about the same light and field as r."]}, "run_times": {"this_property": ["r²SCAN DFPT Raman tensors and χ⁽²⁾ with their ground state (10 atoms, 96 k-points, 175-point k-mesh for the density and further k-points of its own for the field's response): 48 s on 16 vCPUs (AMD EPYC).", "r²SCAN DFPT Γ-point phonons, permittivity and Born charges with their ground state (10 atoms, 175 k-points, further k-points of its own for the field's response): 22 s on 16 vCPUs (AMD EPYC).", "Together these used 19 vCPU-minutes."]}}